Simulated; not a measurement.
{"formula": "Fr2CoF5", "space_group": "Pmmm", "property": "effective masses", "method": {"name": "r²SCAN+U without spin–orbit coupling or phonons, as the bare bands' conductivity masses, averaged over each edge's carriers at 300 K", "program": "The DFT code and BoltzTraP2 26.3.1"}, "notes": ["A carrier's mass is the harmonic mean over directions.", "The distance to the next band is the least at one k-point, among the states within 0.1 eV of the edge.", "Spin–orbit coupling on its heavy atoms can change the masses markedly.", "The moments are held in their order, which a real crystal may have lost at 300 K. Another order, even of nearly the same energy, can halve or double a heavy mass.", "Values are capped at 50 mₑ. A heavier mass is only rough, and the interpolation's noise can make it far too light.", "These masses can depend strongly on the U, and with the same U two codes differed by a quarter in one of our tests. Real carriers in such a crystal may hop as small polarons, which are left out.", "The remaining notes are on the crystal's structure and ground state.", "Nearly all the compounds of Fr from which the hull is built are copies of like elements' compounds, so a missing competing phase is likelier than usual.", "In our tests on five chlorides and bromides, the gap in r²SCAN with a U was up to 1.5 eV too narrow. We have tested no fluoride, whose gap may be several eV too narrow.", "r²SCAN+U can choose the wrong magnetic order, or give one to a crystal that really has none.", "With a U, an order of the d orbitals can distort a crystal far more than it really does."], "caution": "Some of these results are doubtful; see the notes after them.", "values": {"electron_mass_mₑ": "over 50", "electron_masses_by_direction_mₑ": {"along a": 35, "along b": "over 50", "along c": "over 50"}, "electron_density_of_states_mass_mₑ": 24, "effective_density_of_conduction_states_at_300_K_per_cm3": 3e+21, "distance_to_the_next_conduction_band_of_its_spin_eV": 0.07, "hole_mass_mₑ": "over 50", "hole_masses_by_direction_mₑ": {"along c": 44, "along b": "over 50", "along a": "over 50"}, "hole_density_of_states_mass_mₑ": 17, "effective_density_of_valence_states_at_300_K_per_cm3": 1.8e+21, "distance_to_the_next_valence_band_of_its_spin_eV": 0.08}, "structure": {"cell": {"a": 4.061, "b": 6.653, "c": 6.749}, "sites": [["Fr", "1a", 0, 0, 0], ["Fr", "1g", 0, 0.5, 0.5], ["Co", "1d", 0.5, 0, 0.5], ["F", "1c", 0, 0, 0.5], ["F", "4v", 0.5, 0.198, 0.2989]], "relaxed_in": "r²SCAN+U (U = 2.3 eV on Co)", "starting_structure": "a guess, made by putting other elements into another crystal's structure, with its cell estimated from like compounds, by learned potentials and a fit to DFT's volumes"}, "ground_state": {"method": "r²SCAN+U", "program": "dft", "energy_above_hull_meV_per_atom": 0, "magnetic_order": "antiferromagnetic"}, "notes_on_the_results": {"notes": ["Electrons: 34.9 mₑ along a, 130 along b and 170 along c, with a harmonic mean of 71. Their density-of-states mass, with all bands and valleys, is 24.3 mₑ. At the edge's own wavevector, the next band of its spin lies 0.10 eV higher. Among the states within 0.1 eV of the edge, that vertical distance falls to about 0.07 eV.", "Holes: 43.5 mₑ along c, 57 along b and 67 along a, with a harmonic mean of 54. Their density-of-states mass, with all bands and valleys, is 17.4 mₑ. At the edge's own wavevector, the next band of its spin lies 0.08 eV lower. Among the states within 0.1 eV of the edge, that vertical distance is no smaller.", "The gap of these bands, 2.40 eV, is well under HSE06's, 4.07, but HSE06 can overstate the gaps of such compounds, so either may be the nearer.", "The magnetic cell is twice as large as the crystal's primitive cell. That folds the bands, so the next band can be the same one, brought from another wavevector.", "The remaining notes are on the crystal's structure and ground state.", "The crystal's structure is within 0.1 Å of space group P4/mmm.", "The crystal's relaxation began in space group P4/mmm with 8 atoms in the primitive cell, and didn't keep that symmetry."], "on_the_method": {"known_error": "We have no test on magnets or on bands as narrow as its electrons' and holes', whose masses depend strongly on the functional and the U, and whose real carriers often hop as small polarons."}}, "run_times": {"this_property": ["r²SCAN+U single point with band energies, 5 runs (16 atoms, 96 k-points, spin-polarised): from 20 s (bands at 1 k-point) to 83 s (bands at 320 k-points) on 16 vCPUs (AMD EPYC), summing to 4.0 min.", "BoltzTraP2, band interpolation and Boltzmann transport (16 atoms, 8 bands, 40 irreducible k-points): 4 s on 4 vCPUs (AMD EPYC).", "Together these used 63 vCPU-minutes."]}}